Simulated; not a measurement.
{"formula": "C16H20Fe4MoN4O20", "space_group": "I-42m", "property": "refractive index and optical absorption", "method": {"name": "r²SCAN+rVV10 by independent particles, moved to HSE06's gap, without excitons, local fields, phonons or spin–orbit coupling", "program": "dft", "known_error": "We have no test on magnets, and in our tests on 54 other crystals with direct gaps over 1.2 eV, it missed the refractive index measured below the gap by 3% on average."}, "notes": ["HSE06 can hold up moments and open a false gap in a compound that is really a metal, as many with one d electron or a mixed valence are.", "The onsets share the error of HSE06's gap. In our tests on 44 magnetic insulators of 3d metals, HSE06 missed the measured gap, mostly an edge of absorption, by 0.7 eV on average, and was usually too wide.", "Coordinates of k are in the reciprocal axes of the conventional cell.", "The remaining notes are on the crystal's structure and ground state.", "Without a U, the gap in r²SCAN+rVV10 of a compound with moments on an open d shell can be several times too narrow.", "r²SCAN+rVV10 can choose the wrong magnetic order, or give one to a crystal that really has none."], "caution": "Some of these results are doubtful; see the notes after them.", "structure": {"cell": {"a": 9.733, "c": 13.739}, "sites": [["N", "8i", 0.2513, 0.2513, 0.3395], ["H", "8i", 0.1761, 0.1761, 0.8267], ["H", "16j", 0.0765, 0.3584, 0.8903], ["H", "16j", 0.1211, 0.2783, 0.4631], ["Fe", "8i", 0.1945, 0.1945, 0.1866], ["Mo", "2a", 0, 0, 0], ["C", "16j", 0.0001, 0.2808, 0.6671], ["C", "16j", 0.1314, 0.3117, 0.3876], ["O", "8i", 0.1057, 0.1057, 0.074], ["O", "16j", 0.0075, 0.221, 0.2518], ["O", "16j", 0.1113, 0.3195, 0.6288]], "relaxed_in": "r²SCAN+rVV10", "starting_structure": "a measured one from the Crystallography Open Database"}, "values": {"refractive_index_at_long_wavelengths": 3.06, "electronic_permittivity": 10.2, "refractive_index_at_589_nm": 1.74, "refractive_index_at_589_nm_by_polarisation": {"across c": 1.82, "along c": 1.6}, "birefringence_at_long_wavelengths": 2.206, "birefringence_at_589_nm": 0.372, "abbe_number": null, "onset_of_direct_absorption_at_1_per_μm_eV": 0.44, "onset_above_band_gap_eV": 0.0, "onset_of_direct_absorption_at_10_per_μm_eV": 0.46, "direct_absorption_at_589_nm_per_μm": 0.34, "efficiency_of_an_ideal_solar_cell_0.5_μm_thick_by_direct_absorption_percent": 2.6}, "ground_state": {"method": "r²SCAN+rVV10", "program": "dft", "energy_above_hull_meV_per_atom": 147, "magnetic_order": "antiferromagnetic"}, "notes_on_the_results": {"notes": ["Every transition is moved up by 0.29 eV, which makes the least direct gap 0.44 eV, as in HSE06. That is also its band gap. The spectrum's run in the DFT code moved the transitions up by 0.11 eV, and our own script moved them from there to HSE06's direct gap, keeping their dipoles and finding the change in ε₁ by the Kramers–Kronig relation.", "The transition across r²SCAN+rVV10's least direct gap, at the zone-boundary point k = (0.5, 0, 0.5), is weak: its Kane energy 2|p|²/m is 0.03 eV, as a mean over polarisations (0.01 across c and 0.05 along c). No transition at that point up to 3.0 eV higher has a mean Kane energy of 1 eV. But absorption is strong just above that gap, so the transition across the least direct gap doesn't describe the edge.", "The polarisations' onsets lie close together: their spread, from where one reaches 1 per μm to where all do, is 0.02 eV.", "Up to 7 eV, the mean ε₂, smoothed by 0.1 eV, has peaks of 20 at 0.5 eV, 0.55 at 2.3 eV, 1.0 at 4.3 eV and 2.4 at 5.8 eV.", "Light of 589 nm lies above the direct gap, so the index there is the real part of a complex one, which we haven't tested and which can change fast with the wavelength. The mean index rises by 0.0287 from 656 to 486 nm, for an Abbe number of 26.0, which doesn't count, since the crystal absorbs at or near those wavelengths.", "The mean indices, the absorption, its onsets and the efficiency are from n and k averaged over the three principal polarisations, whose permittivities are the eigenvalues of the complex tensor. The electronic permittivity is the mean of those eigenvalues in the static limit, and so needn't be the mean index squared. At 589 nm the three polarisations have indices of 1.60, 1.66 and 1.97, and coefficients 4πk/λ of 0.52, 0.42 and 0.08 per μm. The calculated state has less symmetry than the space group, so the principal polarisations aren't those that the space group singles out, and this spectrum is that of one domain. A figure across c is from ε averaged over that plane. Where the polarisations differ much, a real film or powder can be far from their mean, depending on its grains' size and orientation.", "Sunlight (AM1.5G) offers 66.8 mA/cm² above the band gap of 0.44 eV, of which a film 500 nm thick on a mirror, with no reflection at its front, absorbs 18.1. With only the radiative loss of a perfect absorber with that gap, a film's efficiency would be 2.6%. That is as uncertain as the absorption near the edge.", "At photon energies where a polarisation has a negative ε₁ and an ε₂ under 0.05, it reflects light and hardly absorbs it, so its k counts as zero in the absorption, the onsets and the efficiency. That holds for a uniform film, and for these smeared lines, which have no far tails. Lines with tails could absorb much of that light, and so could a film of very fine grains, unless all three ε₁ are negative. Counting that k would raise the efficiency from 2.6 to 5.4%.", "The shift exceeds the gap that it corrects, so the strength of the absorption near the edge is uncertain. Where that absorption is strong, the index is uncertain too, even at long wavelengths. In a magnet one shift for all transitions is crude, and those within an ion's own shell, which colour many such crystals, are missing. Its magnetic order, with its orbitals, has less symmetry than the given structure, and so adds to any difference between polarisations. Domains, or warmth, would average that part out.", "The order of its spins splits polarisations that the given structure makes alike, so the spread of the onsets is unsure, and the birefringence may owe something to that order.", "The HSE06 gap to which the spectrum is moved is itself unsure. Another state of the electrons lies only 0.2 meV per atom above the one that is taken, and has a gap of about 0.3 eV, so the shift hangs on a very small difference in energy.", "The remaining notes are on the crystal's structure and ground state.", "In its magnetic order, a distortion strains the crystal by up to 0.3% and shifts atoms by up to 0.09 Å, which is averaged out in the structure that is given."]}, "run_times": {"this_property": ["HSE06 single point with band energies, 2 runs (65 atoms, 16 k-points, spin-polarised): 2.5 min (bands at 5 k-points) and 3.7 min (bands at 7 k-points) on 32 vCPUs (AMD EPYC).", "PBEsol+U single point (65 atoms, 2×2×2 k-mesh, spin-polarised): 2.1 min on 4 vCPUs (AMD EPYC).", "PBEsol+U single point (65 atoms, 2×2×2 k-mesh, spin-polarised): 22 s on 16 vCPUs (AMD EPYC).", "PBEsol+U search for the lowest filling of the orbitals (65 atoms, 2×2×2 k-mesh, spin-polarised, light settings): 3.8 min on 16 vCPUs (AMD EPYC).", "HSE06 single point with band energies, 2 runs (65 atoms, 16 k-points, spin-polarised): 28 min (bands at 3 k-points) and 34 min (bands at 8 k-points) on 32 vCPUs (Intel Xeon).", "r²SCAN+rVV10 single point with independent-particle optics (65 atoms, 72 k-points, 36-point k-mesh for the optics, 333 bands, k·p interpolation between the k-points, spin-polarised): 9.2 min on 16 vCPUs (AMD EPYC).", "r²SCAN+rVV10 single point with independent-particle optics (65 atoms, 72 k-points, 1 k-point for the optics, 97 empty bands, spin-polarised): 5.0 min on 16 vCPUs (AMD EPYC).", "Together these used 41 vCPU-hours.", "Of these, the runs added for an absorption spectrum (methods run: r²SCAN+rVV10) used 3.8 vCPU-hours.", "A calculation may also rest on runs that weren't added for it."]}}